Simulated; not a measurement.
{"formula": "ScPt3Ge2", "space_group": "C2/m", "property": "electric field gradients and quadrupole couplings", "method": {"name": "r²SCAN", "program": "dft", "known_error": "These runs use's own PAW data, which differ from the ground state's."}, "notes": ["The gradients are for atoms at rest. Vzz is the tensor's principal value of largest size. A coupling is the size of eQVzz/h, for the isotope's tabulated quadrupole moment Q (Stone, IAEA, INDC(NDS)-0833, 2021). A site's number counts its element's sites in the structure's order.", "Spin–orbit coupling is left out, which can move the gradients at and beside Pt. In our tests it moved some heavy elements' by next to nothing, and Bi's in Bi₂Se₃ by over half."], "caution": "Some of these results are doubtful; see the notes after them.", "values": {"sites": {"Sc1": {"Vzz_1e21_V_per_m2": 6.37, "asymmetry": 0.37, "isotope": "45Sc", "quadrupole_coupling_size_MHz": 33.9, "highest_NQR_line_MHz": 7.16}, "Sc2": {"Vzz_1e21_V_per_m2": 2.8, "asymmetry": 0.47, "isotope": "45Sc", "quadrupole_coupling_size_MHz": 14.9, "highest_NQR_line_MHz": 3.12}, "Pt1": {"Vzz_1e21_V_per_m2": 5.62, "asymmetry": 0.63, "Vzz_axis": "towards a neighbouring Ge"}, "Pt2": {"Vzz_1e21_V_per_m2": -3.05, "asymmetry": 0.05, "Vzz_axis": "at 73° to its shortest bond (to Ge)"}, "Pt3": {"Vzz_1e21_V_per_m2": -9.0, "asymmetry": 0.66, "Vzz_axis": "at 73° to its shortest bond (to Ge)"}, "Pt4": {"Vzz_1e21_V_per_m2": 12.9, "asymmetry": 0.7, "Vzz_axis": "along b"}, "Pt5": {"Vzz_1e21_V_per_m2": 9.64, "asymmetry": 0.94, "Vzz_axis": "at 69° to its shortest bond (to Ge)"}, "Ge1": {"Vzz_1e21_V_per_m2": -7.03, "asymmetry": 0.01, "isotope": "73Ge", "quadrupole_coupling_size_MHz": 33.3, "highest_NQR_line_MHz": 5.55}, "Ge2": {"Vzz_1e21_V_per_m2": -3.55, "asymmetry": 0.17, "isotope": "73Ge", "quadrupole_coupling_size_MHz": 16.8, "highest_NQR_line_MHz": 2.8}, "Ge3": {"Vzz_1e21_V_per_m2": 9.02, "asymmetry": 0.44, "isotope": "73Ge", "quadrupole_coupling_size_MHz": 42.7, "highest_NQR_line_MHz": 7.01}}}, "structure": {"cell": {"a": 16.5, "b": 3.879, "c": 9.96, "beta": 106.24}, "sites": [["Sc", "2a", 0, 0, 0], ["Sc", "4i", 0.1486, 0, 0.6822], ["Pt", "2d", 0, 0.5, 0.5], ["Pt", "4i", 0.0377, 0, 0.3257], ["Pt", "4i", 0.2261, 0, 0.3808], ["Pt", "4i", 0.3223, 0, 0.0477], ["Pt", "4i", 0.3964, 0, 0.8248], ["Ge", "4i", 0.1956, 0, 0.1288], ["Ge", "4i", 0.361, 0, 0.5517], ["Ge", "4i", 0.4543, 0, 0.2197]], "relaxed_in": "r²SCAN", "starting_structure": "a guess, made by putting other elements into a known structure and scaling its cell"}, "ground_state": {"method": "r²SCAN", "program": "dft", "energy_above_hull_meV_per_atom": 84, "magnetic_order": "none"}, "notes_on_the_results": {"notes": ["By Löwdin's projections in the DFT code, Pt3's d orbitals hold 9.04 electrons, and dxy + dx²−y² − (dxz + dyz)/2 − dz² is −0.01, with z along the axis of Vzz; Pt4's d orbitals hold 9.03 electrons, and dxy + dx²−y² − (dxz + dyz)/2 − dz² is −0.12, with z along the axis of Vzz; Pt5's d orbitals hold 8.99 electrons, and dxy + dx²−y² − (dxz + dyz)/2 − dz² is −0.07, with z along the axis of Vzz. These counts move charge from anions to cations, so they compare only between sites with like neighbours, and to about 0.03 electron. A positive imbalance makes Vzz more positive, but uneven p orbitals, which aren't counted, often outweigh it.", "The gradient at Pt1, Pt2, Pt3, Pt4 and Pt5 is what is left of large parts that cancel.", "At Sc1, Sc2, Ge1, Ge2 and Ge3, a coarser mesh of k-points may change the gradient by up to a quarter, or by 0.04 × 10²¹ V/m² where it is small.", "We haven't compared a gradient at Pt1, Pt2, Pt3, Pt4 and Pt5 with measurement, so the known error doesn't cover it.", "Where the asymmetry is near 1, Vzz's sign and axis say little."]}, "run_times": {"this_property": ["r²SCAN single point with electric field gradients (18 atoms, 768 k-points): 2.8 min on 16 vCPUs (Intel Xeon).", "r²SCAN single point with electric field gradients on a coarser k-mesh as a check (18 atoms, 375 k-points): 47 s on 16 vCPUs (Intel Xeon).", "r²SCAN single point (18 atoms, 375 k-points): 65 s on 16 vCPUs (Intel Xeon).", "Together these used 74 vCPU-minutes."]}}